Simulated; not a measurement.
{"formula": "Y8GaGe5", "space_group": "I-4", "property": "electric field gradients and quadrupole couplings", "method": {"name": "r²SCAN", "program": "dft", "known_error": "In our tests on 74 crystals, 83 quadrupole couplings of various elements lay typically 10% from the measured ones, and within 25% four times in five, though small ones can be far off."}, "notes": ["The gradients are for atoms at rest. Vzz is the tensor's principal value of largest size. A coupling is the size of eQVzz/h, for the isotope's tabulated quadrupole moment Q (Stone, IAEA, INDC(NDS)-0833, 2021). A site's number counts its element's sites in the structure's order."], "caution": "Some of these results are doubtful; see the notes after them.", "values": {"sites": {"Y1": {"Vzz_1e21_V_per_m2": -1.37, "asymmetry": 0.49}, "Y2": {"Vzz_1e21_V_per_m2": -1.72, "asymmetry": 0.1}, "Ga": {"Vzz_1e21_V_per_m2": 2.31, "asymmetry": 0.0, "Vzz_axis": "along c", "isotope": "69Ga", "quadrupole_coupling_size_MHz": 9.55, "highest_NQR_line_MHz": 4.77}, "Ge1": {"Vzz_1e21_V_per_m2": 5.99, "asymmetry": 0.0, "isotope": "73Ge", "quadrupole_coupling_size_MHz": 28.4, "highest_NQR_line_MHz": 4.73}, "Ge2": {"Vzz_1e21_V_per_m2": 6.3, "asymmetry": 0.23, "isotope": "73Ge", "quadrupole_coupling_size_MHz": 29.8, "highest_NQR_line_MHz": 4.95}}}, "structure": {"cell": {"a": 8.858, "c": 8.861}, "sites": [["Y", "8g", 0.0652, 0.3172, 0.9407], ["Y", "8g", 0.0661, 0.1858, 0.3105], ["Ga", "2a", 0, 0, 0], ["Ge", "2c", 0, 0.5, 0.25], ["Ge", "8g", 0.1259, 0.2497, 0.6257]], "relaxed_in": "r²SCAN", "starting_structure": "a calculated one from the Alexandria database"}, "ground_state": {"method": "r²SCAN", "program": "dft", "energy_above_hull_meV_per_atom": 34, "magnetic_order": "none"}, "notes_on_the_results": {"notes": ["By Löwdin's projections, Ga's p orbital along the axis of Vzz holds 0.90 electrons, and the two across it 0.90 each on average. These counts move charge from anions to cations, so they compare only between sites with like neighbours, and to about 0.03 electron. In our tests an imbalance of under 0.2 electron followed the gradient poorly.", "At Y1, Y2, Ge1 and Ge2, a coarser mesh of k-points may change the gradient by up to a quarter, or by 0.04 × 10²¹ V/m² where it is small."]}, "run_times": {"this_property": ["r²SCAN single point with electric field gradients, 2 runs (14 atoms): 13 s (256 k-points) and 18 s (500 k-points) on 16 vCPUs (AMD EPYC).", "r²SCAN single point (14 atoms, 256 k-points): 20 s on 16 vCPUs (AMD EPYC).", "Together these used 14 vCPU-minutes."]}}